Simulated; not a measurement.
{"formula": "Ba3SrB24", "space_group": "P4/mmm", "property": "optical response and colour of a metal", "method": {"name": "r²SCAN", "program": "dft", "known_error": "In our tests on 21 metals, its reflectance near 633 nm missed the measured one by 4 percentage points in the median, but by 19 to 28 in copper, TiN and AuAl₂, and in an earlier test by 38 in VN."}, "notes": ["The spectrum is that of independent particles, without local fields or spin–orbit coupling. The free electrons' damping isn't calculated, but taken as 0.1 eV. The transitions between bands are smeared by 0.1 eV, and their lifetimes, which would smooth peaks and dips, are left out.", "A reflectance is a flat surface's at normal incidence, and the colour is that of its mirror reflection in daylight. They and ε are means over polarisations. The film is free-standing and has that mean ε, and the sunlight is AM1.5G. The sphere is far smaller than the wavelength, and a value for a range is a mean over photon energy."], "caution": "Some of these results are doubtful; see the notes after them.", "structure": {"cell": {"a": 4.248, "c": 16.994}, "sites": [["Ba", "1a", 0, 0, 0], ["Ba", "2g", 0, 0, 0.2513], ["Sr", "1b", 0, 0, 0.5], ["B", "2h", 0.5, 0.5, 0.0517], ["B", "2h", 0.5, 0.5, 0.1995], ["B", "2h", 0.5, 0.5, 0.303], ["B", "2h", 0.5, 0.5, 0.45], ["B", "8t", 0.2053, 0.5, 0.1256], ["B", "8t", 0.2048, 0.5, 0.3771]], "relaxed_in": "r²SCAN", "starting_structure": "a guess, made by putting other elements into another crystal's structure, and relaxing or resizing it with learned potentials"}, "values": {"unscreened_plasma_energy_of_free_electrons_eV": null, "polarisation_of_plasmon_and_onset": "none, as they are those of the mean ε", "lowest_plasmon_eV": null, "interband_onset_eV": 1.87, "reflectance_percent": {"450 nm": 31, "550 nm": 32, "633 nm": 32, "650 nm": 31}, "permittivity_at_633_nm": {"ε1": 12, "ε2": 1.9}, "interband_ε2": {"0.5 eV": 0.01, "0.75 eV": 0.01, "1 eV": 0.03, "1.25 eV": 0.05, "1.5 eV": 0.11, "2 eV": 2.3, "3 eV": 5.6, "5 eV": 7.5}, "colour_CIELAB": {"L*": 63, "a*": 0, "b*": 1, "C*": 1}, "sunlight_absorbed_by_an_opaque_piece_percent": 72, "daylight_through_a_10_nm_film_percent": 56, "width_of_hyperbolic_range_eV": 0.0, "absorption_of_a_small_sphere_in_water_um2_per_um3": {"400 to 700 nm": 5.0, "700 to 1350 nm": 0.1}, "mean_interband_ε2_from_800_to_2500_nm": 0.04}, "ground_state": {"method": "r²SCAN", "program": "dft", "energy_above_hull_meV_per_atom": 2, "magnetic_order": "none"}, "notes_on_the_results": {"notes": ["In this method it is a semimetal, whose few free carriers depend on how the Fermi level is smeared. Their plasma energy comes out about 0.5 eV (0.5 across c and 0.4 along c), which is too rough to count as a value, and the plasmon gets none either.", "Up to 8 eV, the mean ε₂ of the transitions between bands has local peaks of 11 at 4.1 eV and 8.5 at 7.6 eV. It first reaches 1 at 1.87 eV.", "The absorption of a small sphere of it in water has no strong, clear peak between 0.5 and 5 eV, but rises to 31 μm² per μm³ by 5 eV. The sphere's plasmon needs ε₁ near −3.5 and a small ε₂.", "The remaining notes are on the crystal's structure and ground state.", "The ground state's bands, in r²SCAN, touch or overlap only slightly, and that functional can close a real gap."]}, "run_times": {"this_property": ["r²SCAN single point with independent-particle optics (28 atoms, 196 k-points, 98-point k-mesh for the optics, 178 bands, k·p interpolation between the k-points): 34 s on 16 vCPUs (AMD EPYC)."]}}